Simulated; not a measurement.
{"formula": "AgSnSe2", "space_group": "R-3m", "property": "Mössbauer parameters", "of": {"nucleus": "119Sn"}, "method": {"name": "r²SCAN", "program": "dft", "known_error": "In our tests its isomer shifts missed 27 measured ones by 0.12 mm/s on average, and its splittings were typically a quarter off, and too large for tin(II)."}, "notes": ["The parameters are for atoms at rest. Velocities are for the γ ray of 23.87 keV. The splitting has the sign of eQVzz, for the excited level's tabulated quadrupole moment Q of −132 mb (Stone, IAEA, INDC(NDS)-0833, 2021).", "The isomer shift is against CaSnO₃ or SnO₂, from the density at the nucleus by a straight line that is fitted to the measured shifts of 27 sites. How well it ranks similar crystals hasn't been tested.", "Spin–orbit coupling is left out, which can move the gradients at and beside Sn. In our tests it moved some heavy elements' by next to nothing, and Bi's in Bi₂Se₃ by over half."], "values": {"sites": {"Sn": {"isomer_shift_mm_per_s": 2.87, "quadrupole_splitting_mm_per_s": -0.04, "Vzz_1e21_V_per_m2": 0.52, "asymmetry": 0, "Vzz_axis": "along c"}}}, "structure": {"cell": {"a": 4.029, "c": 19.675}, "sites": [["Ag", "3a", 0, 0, 0], ["Sn", "3b", 0, 0, 0.5], ["Se", "6c", 0, 0, 0.2519]], "relaxed_in": "r²SCAN", "starting_structure": "a calculated one from the Materials Project"}, "ground_state": {"method": "r²SCAN", "program": "dft", "energy_above_hull_meV_per_atom": 0, "magnetic_order": "none"}, "notes_on_the_results": {"notes": ["By Löwdin's projections, Sn's valence shell holds 1.66 s and 1.87 p electrons, of which the p orbital along the axis of Vzz holds 0.63 electrons, and the two across it 0.62 each on average. These counts move charge from anions to cations, so they compare only between sites with like neighbours, and to about 0.03 electron. In our tests an imbalance of under 0.2 electron followed the gradient poorly. In a few test crystals an s electron was worth about +3.6 mm/s of shift, and a p electron −0.4."]}, "run_times": {"this_property": ["r²SCAN single point with electric field gradients (4 atoms, 10,976 k-points): 20 s on 16 vCPUs (AMD EPYC).", "r²SCAN single point with electric field gradients (4 atoms, 4,000 k-points): 27 s on 4 vCPUs (AMD EPYC).", "r²SCAN single point (4 atoms, 2,704 k-points): 23 s on 4 vCPUs (AMD EPYC).", "Together these used 8.7 vCPU-minutes."]}}